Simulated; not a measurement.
{"formula": "NaBa2ReO6", "space_group": "Fm-3m", "property": "surface energy and band edges", "of": {"face": "(1 1 0)", "termination": "2 O, with NaBa2ReO2 at 1.33 Å beneath it as cut"}, "method": {"name": "r²SCAN on a slab, with HSE06 for the band edges that are marked so", "program": "dft", "known_error": "In our tests on ten faces, ionisation energies were on average 0.4 eV off in HSE06 and 0.8 in r²SCAN, and up to 1.1 and 1.7 too low (MgO), and seven faces' affinities 0.3 and 0.4 eV off on average, and up to 0.9 and 1.2; the surface energy is untested."}, "notes": ["The band edges are the crystal's own, and leave out the face's states in the gap.", "The cut breaks 24.7 Ba–O (2.94 Å) and 8.2 Na–O (2.27 Å) bonds per nm², for the two new faces together.", "The slab is bare and stoichiometric. A learned potential (PET-OMat) chose its cut and starting positions, from which r²SCAN relaxed it, with its middle held. A reconstruction may have been missed.", "The values leave out spin–orbit coupling.", "The remaining notes are on the crystal's structure and ground state.", "The gap in r²SCAN is typically 20 to 30% too narrow, by our tests."], "structure": {"cell": {"a": 8.296}, "sites": [["Na", "4a", 0, 0, 0], ["Ba", "8c", 0.25, 0.25, 0.25], ["Re", "4b", 0.5, 0.5, 0.5], ["O", "24e", 0.274, 0, 0]], "relaxed_in": "r²SCAN", "starting_structure": "a measured one from the Crystallography Open Database", "slab": {"atoms": 60, "thickness_A": 17.6, "surface_cell": {"a": 5.87, "b": 8.3, "gamma": 90.0}}}, "values": {"surface_energy_J_per_m2": 0.75, "ionisation_energy_eV": 5.84, "electron_affinity_eV": 3.49, "ionisation_energy_hse06_eV": 6.56, "electron_affinity_hse06_eV": 3.25, "gap_at_face_eV": 2.02, "filled_surface_states_above_valence_top_eV": 0.33, "tensile_surface_stress_averaged_over_directions_N_per_m": 0.1, "outer_atoms_move_out_from_slab_middle_A": {"O": -0.11}}, "ground_state": {"method": "r²SCAN", "program": "dft", "energy_above_hull_meV_per_atom": 0, "magnetic_order": "none"}, "run_times": {"this_property": ["The learned potential PET-OMat, first guess at the structure, which DFT may not use (10 atoms): 7 s on 4 vCPUs (AMD EPYC).", "The learned potential PET-OMat, screening and relaxations of candidate slabs, 3 runs (at most 128 atoms): from 86 s (1 face) to 5.2 min (7 faces) on 16 vCPUs (Intel Xeon), summing to 8.9 min.", "r²SCAN relaxation in a fixed cell, 8 runs (cell with vacuum): from 14 s (60 atoms, 6 k-points, 7 steps) to 48 s (100 atoms, 4 k-points, 6 steps) on 16 vCPUs, summing to 3.9 min.", "r²SCAN single point, 9 runs: from 13 s (10 atoms, 96 k-points) to 79 s (50 atoms, 16 k-points, cell with vacuum) on 4 vCPUs (Intel Xeon), summing to 6.6 min.", "r²SCAN single point, 8 runs (cell with vacuum): from 10 s (60 atoms, 9 k-points) to 45 s (100 atoms, 9 k-points) on 16 vCPUs, summing to 3.3 min.", "r²SCAN single point with band energies, 4 runs (cell with vacuum): from 26 s (60 atoms, 12 k-points, bands at 22 k-points) to 2.7 min (100 atoms, 8 k-points, bands at 18 k-points) on 16 vCPUs, summing to 6.6 min.", "r²SCAN single point with band energies (10 atoms, 4×4×4 k-mesh, bands at 1 k-point): 7 s on 4 vCPUs (Intel Xeon).", "HSE06 single point (10 atoms, 4×4×4 k-mesh): 9 s on 16 vCPUs (AMD EPYC).", "HSE06 single point, 4 runs (cell with vacuum): from 40 s (30 atoms, 9 k-points) to 95 s (60 atoms, 4 k-points) on 16 vCPUs, summing to 4.1 min.", "Together these used 7.7 vCPU-hours.", "These runs were for 4 cuts of its faces together."]}}